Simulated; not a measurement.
{"formula": "CuIn0.367Sc0.633O2", "space_group": "R-3m", "property": "random alloy", "of": {"alloy": "CuIn1-xScxO2", "x": 0.633}, "method": {"name": "r²SCAN on a special quasirandom cell of 120 atoms, at 0 K and without the entropy of mixing; the gap is HSE06's without spin–orbit coupling, self-consistent on one k-point, plus what a dense mesh adds in the end members, and with degenerate band edges averaged", "program": "The DFT code, and icet 4.0 for the arrangement", "known_error": "In our tests on 80 compounds of Cu or Ag, HSE06 missed the measured gap by 0.35 eV on average, and was usually too narrow; in 15 alloys, mostly of tetrahedral semiconductors, its bowing was 0.2 eV off on average."}, "notes": ["The distances are means over each shared site's 6 nearest atoms.", "r²SCAN binds monovalent Cu in oxides too weakly against divalent Cu and the metal, by about 0.1 eV for each Cu atom in our test against measurement. So it makes Cu₂O unstable against CuO and Cu, though the real one is stable.", "Coordinates of k are in the reciprocal axes of the conventional cell."], "values": {"band_gap_eV": 2.94, "band_gap_with_spin_orbit_eV": 2.93, "gap_type": "indirect", "valence_top_at": "near k = (0.28, 0.37, 0.87)", "conduction_bottom_at": "Γ", "least_direct_gap_at_the_points_calculated_eV": 3.97, "bowing_at_this_x_eV": 1.2, "end_members_gaps_in_this_structure_eV": {"CuInO2": 1.69, "CuScO2": 3.6}, "mixing_energy_meV_per_atom": 14.1, "interaction_parameter_eV_per_shared_site": 0.243, "formation_energy_eV_per_atom": -2.114, "density_g_per_cm3": 5.27, "volume_Å3_per_atom": 13.09, "volume_above_vegards_law_percent": 0.2, "mean_nearest_neighbour_distances_Å": {"In–O": 2.18, "Sc–O": 2.12}}, "structure": {"cell": {"a": 3.252, "c": 17.147}, "sites": [["Cu", "3a", 0, 0, 0], [{"In": 0.367, "Sc": 0.633}, "3b", 0, 0, 0.5], ["O", "6c", 0, 0, 0.1064]], "relaxed_in": "r²SCAN", "starting_structure": "one between the relaxed CuInO2 and CuScO2, both begun in the structure of CuInO2, which is a measured one from the Crystallography Open Database"}, "ground_state": {"method": "r²SCAN", "program": "dft", "energy_above_hull_meV_per_atom": 29}, "notes_on_the_results": {"notes": ["The bowing is of the gap from near k = (0.28, 0.37, 0.87) to Γ, which is 1.69 eV in CuInO2 and 4.10 in CuScO2.", "Among measured and predicted phases the hull is of Sc2O3 (Ia-3), CuO (C2/c), In2O3 (Ia-3) and Cu, and lies 15 meV per atom below the end members in this structure, from which the mixing energy is taken.", "The structure is the supercell's average, in CuInO2's symmetry, and the atoms lie up to 0.07 Å from its sites. A learned potential took the relaxation's first steps, and DFT finished it.", "The formation energy is relative to fcc Cu, hcp Sc (ferromagnetic in r²SCAN, unlike the real metal; the moments lower that metal by about 40 meV per Sc atom), tetragonal In and O₂ molecules."]}, "run_times": {"this_property": ["r²SCAN single point, 4 runs: from 3 s (4 atoms, 256 k-points, light settings) to 5 s (8 atoms, 128 k-points, spin-polarised, light settings) on 4 vCPUs, summing to 16 s.", "r²SCAN relaxation (4 atoms, 432 k-points, 5 steps): 4 s on 4 vCPUs (AMD EPYC 9R45).", "r²SCAN single point with band energies, 2 runs (4 atoms, 500 k-points): 6 s (bands at 27 k-points) and 9 s (bands at 214 k-points) on 4 vCPUs (Intel Xeon).", "The learned potential PET-MAD, first guess at the structure, which DFT may not use (4 atoms): 12 s on 4 vCPUs (AMD EPYC).", "r²SCAN single point, 5 runs (4 atoms): from 7 s (196 k-points, spin-polarised) to 17 s (240 k-points) on 4 vCPUs, summing to 55 s.", "r²SCAN relaxation, 3 runs (4 atoms): from 6 s (108 k-points, 2 steps) to 16 s (196 k-points, 4 steps) on 4 vCPUs (Intel Xeon), summing to 29 s.", "r²SCAN relaxation (120 atoms, 2×2×2 k-mesh, 4 steps): 81 s on 16 vCPUs (AMD EPYC).", "r²SCAN single point with band energies, 5 runs (4 atoms): from 6 s (196 k-points, bands at 150 k-points) to 11 s (196 k-points, bands at 31 k-points) on 4 vCPUs (Intel Xeon), summing to 36 s.", "r²SCAN single point with band energies (120 atoms, 1 k-point, bands at 19 k-points): 91 s on 16 vCPUs (Intel Xeon).", "The learned potential PET-MAD, relaxations of the shaken end members, with the choice of their supercell (120 atoms): 72 s on 4 vCPUs (AMD EPYC).", "HSE06 single point with band energies, 4 runs (4 atoms, bands at 6 k-points): from 5 s (196 k-points) to 15 s (30 k-points) on 16 vCPUs, summing to 37 s.", "icet and the learned potential PET-MAD, search for a special quasirandom structure, and its relaxation to start DFT from (120 atoms): 61 s on 4 vCPUs (AMD EPYC).", "r²SCAN+SOC single point with band energies, 2 runs (4 atoms, 30 k-points, bands at 6 k-points): 17 to 19 s each on 4 vCPUs (Intel Xeon).", "HSE06 single point with unfolded bands (120 atoms, 1 k-point, bands at 5 k-points): 87 min on 16 vCPUs (Intel Xeon).", "Together these used 25 vCPU-hours.", "Its runs, timed or not, include those on its pure end members."]}}